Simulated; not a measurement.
{"material": "amorphous As₂₃Te₇₇", "family": "infrared chalcogenide glasses", "design": {"base": "Te", "second": "As", "second_percent": 23, "third": null, "third_percent": 0, "fourth": null, "fourth_percent": 0}, "nominal_atomic_percent": {"As": 23.0, "Te": 77.0}, "method": "One cell of this glass, which learned potentials quenched from the melt and DFT then relaxed. One cell's values scatter about the glass's. The melts were cooled under a load, which was chosen to bring six trial glasses near their measured densities. So fast a quench leaves more disorder than a real glass has, and the composition may really crystallise or unmix. VASP then calculated the cells in r²SCAN+rVV10 at one k-point, without spin. A cell counts as relaxed if no force is over 0.15 eV/Å. A learned potential proposes how the ions follow a strain or a field, and directions in which it slides are pinned. That can leave one cell's modulus a fifth too high. The moduli are Voigt's averages, an upper bound. Neighbours are counted within 0.4 Å of the sum of their covalent radii but not across four-membered rings, and their means are over the atoms. The mean bond length averages each kind of bond's median. The formation energy is from the elements' crystals and molecules, whose runs had their own cutoff and k-meshes, with no correction. The electrons' responses are plain r²SCAN's. The spectrum is of independent electrons on a finer mesh, with the empty bands raised by HSE06's shift. Tauc's line is fitted where α is 100,000 to 400,000 per cm. The index is at 1550 nm, from that spectrum alone. The index leaves out the defects' absorption, below the Tauc gap or under 0.25 eV in r²SCAN. A nearly gapless cell's index can be a fifth from the others'.", "check_against_measurements": {"summary": "Against measurements on chalcogenide films and glasses, this method's mean error, and its root-mean-square error in a change, were: density 3% low and 4% (32 cases, and 1 with no value); Young's modulus 14% low and 20% (32 cases); index 7% high and 11% (18 cases); dielectric constant κ 4% high and 24% (8 cases, and 2 with no value); Tauc gap 22% low and 29% (27 cases). Over amorphous materials of all sorts, they were 1% high and 2% for 50 bond lengths, and 1% high and 13% for 53 coordination numbers. Between like materials the Tauc gap did no better than predicting no change. There were too few cases to judge dielectric constant κ. No formation energy or thermal conductivity was compared.", "properties": {"density": {"bar": "met", "least_change_taken_as_resolved": "10%"}, "Young's modulus": {"bar": "missed, with an error in a change of 20%, against a bar of 13% and 44% for predicting no change", "least_change_taken_as_resolved": "22%"}, "refractive index": {"bar": "missed, with an error in a change of 11%, against a bar of 3.5% and 22% for predicting no change", "least_change_taken_as_resolved": "13%"}, "mean bond length": {"bar": "missed, with an error in a change of 2.7% among films, against a bar of 2% and 22% for predicting no change", "least_change_taken_as_resolved": "4%"}, "mean coordination number": {"bar": "missed, with an error in a change of 13% (15% among films), against a bar of 10% and 69% for predicting no change", "least_change_taken_as_resolved": "17%"}}, "failed": {"Tauc gap, between like materials": "an error in a change of 29%, against a bar of 9% and 24% for predicting no change"}}, "atoms_in_the_cell": {"As": 22, "Te": 75}, "density_g_per_cm3": 5.605, "youngs_modulus_gpa": 19.419, "mean_coordination": 2.392, "mean_bond_length_angstrom": 2.745, "formation_energy_ev_per_atom": 0.115, "bulk_modulus_gpa": 15.493, "shear_modulus_gpa": 7.521, "failures": [], "structure_from_the_learned_potential": {"cubic_cell_side_angstrom": 14.682, "positions_angstrom": {"As": [[7.353, 12.811, 3.383], [13.792, 9.759, 5.662], [7.661, 0.21, 1.998], [8.802, 7.38, 5.991], [1.086, 12.628, 3.962], [7.325, 13.909, 14.432], [14.512, 3.286, 11.835], [10.248, 12.513, 9.499], [7.474, 9.454, 5.611], [8.863, 0.492, 12.986], [6.114, 11.984, 12.192], [8.337, 10.575, 7.626], [13.926, 0.119, 9.706], [7.524, 2.526, 12.673], [5.307, 1.027, 2.032], [2.938, 9.134, 13.403], [1.504, 11.772, 1.044], [0.116, 0.018, 3.025], [11.918, 0.607, 11.105], [7.005, 5.647, 9.129], [1.589, 9.432, 9.172], [12.16, 11.742, 8.097]], "Te": [[4.762, 12.7, 3.663], [12.108, 7.912, 4.739], [1.45, 8.711, 5.031], [13.435, 11.435, 3.6], [1.397, 2.082, 4.12], [10.4, 9.596, 3.318], [4.752, 11.028, 10.042], [11.604, 12.755, 11.743], [11.946, 9.409, 9.3], [8.285, 7.878, 0.071], [3.151, 13.356, 9.667], [14.358, 4.002, 0.512], [4.057, 11.185, 0.604], [1.092, 1.065, 11.278], [10.942, 8.523, 0.656], [10.469, 4.001, 7.183], [6.544, 12.533, 7.605], [8.151, 14.413, 6.198], [3.739, 13.589, 13.022], [12.895, 12.76, 0.516], [9.633, 3.609, 11.319], [7.405, 10.703, 1.655], [1.816, 14.391, 0.995], [12.265, 3.351, 3.408], [9.01, 7.28, 8.637], [4.944, 1.18, 14.046], [11.609, 7.254, 12.562], [2.0, 4.374, 12.956], [9.253, 11.946, 14.651], [3.815, 4.177, 10.85], [10.655, 13.293, 2.09], [9.728, 5.382, 2.935], [7.396, 6.981, 2.568], [3.805, 14.488, 5.957], [10.278, 11.679, 6.2], [5.828, 3.619, 1.718], [14.147, 8.072, 8.267], [2.817, 10.775, 6.623], [12.949, 4.646, 5.818], [4.208, 3.896, 6.785], [10.312, 0.404, 8.939], [0.817, 11.757, 13.137], [1.362, 7.771, 11.452], [0.987, 12.975, 6.591], [2.431, 6.017, 6.696], [7.469, 13.899, 10.92], [6.591, 5.941, 5.687], [6.083, 8.367, 11.321], [13.469, 6.166, 2.041], [4.8, 7.353, 14.072], [13.78, 1.929, 7.766], [5.25, 8.493, 6.653], [13.171, 0.683, 14.147], [10.79, 1.782, 0.384], [11.323, 4.611, 13.61], [11.868, 5.455, 9.232], [10.883, 1.196, 4.598], [13.893, 9.261, 13.092], [3.536, 7.04, 1.957], [2.09, 3.198, 1.714], [3.714, 6.801, 9.979], [0.865, 5.834, 4.223], [12.92, 14.524, 5.922], [7.813, 3.176, 8.86], [8.211, 3.744, 0.263], [0.432, 11.598, 9.908], [4.408, 9.617, 2.994], [1.174, 8.168, 0.468], [2.911, 1.733, 8.039], [5.168, 0.81, 9.673], [6.05, 1.378, 5.308], [8.28, 10.178, 11.883], [7.815, 6.013, 11.622], [8.433, 3.714, 4.747], [14.549, 4.424, 9.463]]}}, "structure_relaxed_by_dft": {"cubic_cell_side_angstrom": 14.923, "positions_angstrom": {"As": [[7.481, 13.226, 3.232], [13.99, 10.07, 5.832], [7.837, 0.457, 1.994], [8.899, 7.602, 6.221], [0.893, 13.045, 4.053], [7.558, 14.343, 14.669], [14.693, 3.16, 11.979], [10.197, 12.727, 9.696], [7.565, 9.666, 5.724], [9.283, 0.709, 13.394], [6.353, 12.139, 12.034], [8.334, 10.808, 7.771], [14.058, 0.093, 9.57], [7.898, 2.73, 13.038], [5.496, 1.279, 1.88], [3.075, 9.072, 13.831], [1.857, 11.562, 1.232], [14.46, 0.101, 3.504], [12.024, 0.697, 10.871], [7.112, 5.697, 9.254], [1.394, 9.44, 9.583], [12.12, 11.909, 8.322]], "Te": [[5.011, 12.773, 3.615], [12.417, 8.087, 4.921], [1.414, 8.933, 5.399], [13.673, 11.523, 3.604], [1.14, 2.079, 4.192], [10.716, 9.757, 3.466], [5.034, 11.363, 9.758], [11.667, 13.224, 11.856], [11.983, 9.616, 9.564], [8.569, 8.325, 0.259], [3.33, 13.535, 10.128], [14.585, 3.855, 0.506], [4.334, 10.88, 0.606], [0.947, 0.922, 11.256], [11.27, 8.836, 0.836], [10.583, 4.311, 7.539], [6.583, 12.801, 7.522], [8.247, 14.331, 5.676], [3.375, 14.058, 13.679], [13.28, 12.876, 0.502], [9.953, 3.887, 11.66], [7.872, 10.805, 1.703], [2.201, 14.184, 1.309], [12.47, 3.687, 3.649], [8.922, 7.523, 8.894], [5.148, 1.31, 14.143], [11.519, 7.648, 12.706], [1.935, 4.259, 13.06], [9.506, 12.312, 14.903], [3.804, 4.151, 10.952], [11.065, 13.398, 2.069], [10.009, 5.589, 3.138], [7.608, 7.219, 2.727], [3.897, 14.73, 5.884], [10.369, 11.659, 6.305], [6.07, 3.845, 1.721], [14.149, 8.334, 8.453], [2.869, 11.053, 6.659], [13.672, 4.928, 5.868], [4.328, 3.818, 6.846], [10.559, 0.216, 8.675], [1.028, 11.687, 13.647], [1.067, 7.866, 11.795], [0.836, 13.025, 6.689], [2.534, 5.983, 6.754], [7.534, 14.305, 11.124], [6.741, 6.132, 5.75], [5.672, 8.106, 11.636], [13.774, 6.088, 1.971], [4.891, 7.156, 14.231], [13.971, 2.055, 7.769], [5.238, 8.694, 6.54], [13.278, 0.5, 14.034], [11.093, 1.793, 0.229], [11.524, 5.059, 13.774], [12.065, 5.571, 9.532], [10.924, 1.602, 4.858], [14.046, 9.307, 13.229], [3.486, 7.05, 2.166], [1.965, 2.856, 1.699], [3.65, 6.734, 10.025], [1.004, 5.796, 4.325], [13.052, 14.876, 5.808], [8.299, 3.316, 8.826], [8.486, 4.042, 0.352], [0.541, 11.744, 10.176], [4.55, 9.604, 3.13], [1.327, 8.076, 0.684], [3.008, 1.635, 7.942], [5.303, 0.776, 9.833], [6.195, 1.372, 5.345], [8.339, 10.497, 12.097], [7.745, 6.037, 11.819], [8.59, 3.93, 4.914], [14.657, 4.374, 9.629]]}}, "run_times": ["melt and quench on a learned NEP in LAMMPS, and an anneal on PET-MAD-S 1.6, 6 runs (97 to 103 atoms): 980 to 1,269 s each on 4 vCPUs (AMD EPYC).", "r²SCAN+rVV10 relaxation in VASP, 6 runs (97 to 103 atoms): 1,081 to 2,212 s each on 16 vCPUs (AMD EPYC, Intel Xeon).", "a step, with no result, 4 runs: 95 to 161 s each on 16 vCPUs (AMD EPYC).", "r²SCAN+rVV10 elastic constants in VASP, 5 runs (97 to 103 atoms): 739 to 1,984 s each on 16 vCPUs (AMD EPYC, Intel Xeon).", "HSE06 levels in VASP, 4 runs (97 to 103 atoms): 215 to 327 s each on 16 vCPUs (AMD EPYC, Intel Xeon).", "r²SCAN optical spectrum in VASP, 4 runs (97 to 103 atoms): 570 to 835 s each on 16 vCPUs (AMD EPYC).", "r²SCAN+rVV10 elastic constants in VASP, with no result: 255 s on 16 vCPUs (AMD EPYC)."]}